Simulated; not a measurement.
{"formula": "EuRhTeO6", "space_group": "P-31c", "property": "band gap", "method": {"name": "HSE06, without phonons or spin–orbit coupling", "program": "dft", "known_error": "We have no test on trivalent europium, whose empty 4f level may set the gap, and in our tests on three chalcogenides of divalent europium, whose gaps start from 4f levels, HSE06 was 1 to 1.5 eV narrower than the measured gap."}, "notes": ["The least direct gap is taken within one spin.", "HSE06's band edges were sought on its k-mesh, at points where the ground state's bands lie at or near their edges, and where its own levels pointed to a narrower gap. So a place that symmetry doesn't fix is usually taken from those bands, and is only rough.", "HSE06 with spin–orbit coupling isn't set up here for magnets.", "Spin–orbit coupling, which is left out, splits a partly filled f shell, and may change this gap markedly.", "Coordinates of k are in the reciprocal axes of the conventional cell.", "The remaining notes are on the crystal's structure and ground state.", "r²SCAN can make the volume of a compound of divalent Eu 5% too small. It also binds trivalent Eu too weakly, by about 0.6 eV for each Eu atom beyond its usual error, in our test against measurement.", "r²SCAN can choose the wrong magnetic order in a metal."], "caution": "Some of these results are doubtful; see the notes after them.", "structure": {"cell": {"a": 5.205, "c": 10.087}, "sites": [["Eu", "2b", 0, 0, 0], ["Rh", "2c", "1/3", "2/3", 0.25], ["Te", "2d", "2/3", "1/3", 0.25], ["O", "12i", 0.0116, 0.3696, 0.6429]], "relaxed_in": "r²SCAN", "starting_structure": "a guess, made by putting other elements into another crystal's structure, and relaxing or resizing it with learned potentials"}, "values": {"band_gap_eV": 1.52, "gap_type": "indirect, but nearly direct", "valence_top_at": "M", "conduction_bottom_at": "near k = (0.51, −0.26, 0.34)", "least_direct_gap_eV": 1.54, "least_direct_gap_at": "M", "band_gap_with_spin_orbit_eV": null}, "ground_state": {"method": "r²SCAN", "program": "dft", "energy_above_hull_meV_per_atom": 0, "band_gap_eV": 0.0, "band_gap_with_spin_orbit_eV": 0.0, "magnetic_order": "ferromagnetic"}, "notes_on_the_results": {"notes": ["Both edges belong to the majority spin.", "HSE06 can hold up moments and open a false gap in a compound of a 4d or 5d metal that is really a metal, as many ruthenates and molybdates are.", "The structure was relaxed as a metal's, since r²SCAN leaves it no gap.", "The remaining notes are on the crystal's structure and ground state.", "Its Eu has a moment of about 6 μB, which marks it as trivalent, or nearly so. The real trivalent ion has no moment in its ground state, since its orbital moment, which is left out here, cancels its spin. r²SCAN also puts its one empty majority-spin 4f level at or just above the Fermi level, which closes any real gap or makes it far too narrow.", "A distortion to a lower symmetry strains the crystal by up to 0.4%, which is averaged out in the structure that is given.", "r²SCAN puts europium's filled 4f states too high, which often closes a gap, and then makes its magnetic order unreliable. In that functional the crystal's electrons nearly fill whole bands, so the real one may well be a semiconductor."]}, "run_times": {"this_property": ["HSE06 single point with band energies (18 atoms, 75 k-points, bands at 14 k-points, spin-polarised): 77 s on 16 vCPUs (AMD EPYC)."]}}